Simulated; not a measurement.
{"formula": "Sr2CdGe2OS6", "space_group": "P-42_1m", "property": "relaxed structure and ground state", "method": {"name": "HSEsol", "program": "dft", "in_general": "The crystal is relaxed with density functional theory in a plane-wave PAW code, using HSEsol, a hybrid of PBEsol with a quarter of exact exchange at short range, with spin. DFT starts from a learned potential's guess (PET-MAD or PET-OMat) where that lies near the starting structure, and from the starting structure too where the guess goes far. A few collinear magnetic orders are tried wherever a moment survives, and the relaxation keeps the starting symmetry unless such an order lowers it. All this is at 0 K, for perfectly ordered crystals, without zero-point energy, spin–orbit coupling, a Hubbard U or long-range dispersion forces. Here r²SCAN relaxes each crystal first and searches its magnetic orders. HSEsol then relaxes it again on a coarser k-mesh, and its energy is corrected to the usual mesh by the change that r²SCAN shows between the two. In HSE06, where we tested it, that leaves an error of about 2 meV per atom in an insulator, and up to 20 in a metal. Where both functionals give a crystal no moments and a gap of over 0.15 eV, and r²SCAN shows that the coarser mesh displaces its structure, that is corrected in the same way.", "caveats": ["HSEsol keeps HSE06's screening length, which HSE06's authors chose partly by its agreement with 13 solids' measured band gaps, and this crystal may have been among them."]}, "values": {"volume_Å3_per_atom": 23.53, "density_g_per_cm3": 3.77, "formation_energy_eV_per_atom": -1.369, "band_gap_eV": 3.6, "least_direct_gap_eV": 3.67, "magnetic_order": "none"}, "structure": {"cell": {"a": 9.574, "c": 6.16}, "sites": [["Sr", "4e", 0.1554, 0.6554, 0.4881], ["Cd", "2a", 0, 0, 0], ["Ge", "4e", 0.376, 0.876, 0.0942], ["O", "2c", 0, 0.5, 0.7894], ["S", "4e", 0.3664, 0.8664, 0.7468], ["S", "8f", 0.0626, 0.1843, 0.7334]], "relaxed_in": "HSEsol", "starting_structure": "a measured one from the Crystallography Open Database", "before_relaxation": {"space_group": "P-42_1m", "cell": {"a": 9.608, "c": 6.208}, "sites": [["Sr", "4e", 0.1563, 0.6563, 0.4885], ["Cd", "2a", 0, 0, 0], ["Ge", "4e", 0.3757, 0.8757, 0.0952], ["O", "2c", 0, 0.5, 0.7896], ["S", "4e", 0.3658, 0.8658, 0.75], ["S", "8f", 0.0624, 0.1842, 0.734]]}}, "measured": ["The calculation began from the structure of COD 7245028 (Tian et al., RSC Advances, 2022, doi:10.1039/D2RA02605H)."], "notes_on_the_results": {"notes": ["Relaxed Sr₂CdGe₂OS₆: space group P-42_1m, 24 atoms in the primitive cell, 23.53 Å³ per atom, 3.77 g/cm³", "Neighbours: Sr has 1 O at 2.81 Å and 7 S at 3.00 to 3.27 Å. Cd has 4 S at 2.48 Å [CdS₄ tetrahedron, angles 97 to 116°]. Ge has 1 O at 1.83 Å and 3 S (1 at 2.14 and 2 at 2.20 Å) [GeOS₃ tetrahedron, angles 100 to 117°]. O has 2 Ge at 1.83 Å (134° apart) and 2 Sr at 2.81 Å. S1 has 1 Ge at 2.14 Å and 3 Sr (2 at 3.13 and 1 at 3.27 Å). S2 has 1 Ge at 2.20 Å, 1 Cd at 2.48 Å (Ge–S–Cd 110°) and 2 Sr at 3.00 and 3.04 Å. The shortest Ge–Ge distance is 3.36 Å, Sr–Ge 3.72 Å and Cd–Ge 3.83 Å.", "Formation energy: −1.369 eV per atom, from fcc Sr (space group Fm-3m, ferromagnetic in the lowest state that our search found in HSEsol, unlike the real metal), hcp Cd (space group P6_3/mmc), Ge (space group Fd-3m), O₂ molecules and orthorhombic S₈ (space group Fddd).", "Magnetism: no moments.", "r²SCAN had relaxed the crystal to 24.29 Å³ per atom.", "Band gap (HSEsol): 3.60 eV, indirect, from Z to Γ. The least direct gap is 3.67 eV, at Γ. On this structure r²SCAN's gap is 3.03 eV, and its least direct gap is 3.10 eV."]}, "run_times": {"this_calculation": ["The learned potential PET-MAD, first guess at the structure, which DFT may not use (24 atoms): 12 s on 4 vCPUs (AMD EPYC).", "r²SCAN single point, 4 runs (24 atoms): from 8 s (8 k-points) to 81 s (16 k-points, spin-polarised) on 4 vCPUs, summing to 2.3 min.", "r²SCAN relaxation (24 atoms, 16 k-points, 5 steps): 24 s on 4 vCPUs (AMD EPYC).", "HSEsol relaxation (24 atoms, 8 k-points, 7 steps): 7.4 min on 16 vCPUs (AMD EPYC).", "r²SCAN single point with band energies, 2 runs (24 atoms, 16 k-points): 11 s (bands at 23 k-points) and 19 s (bands at 36 k-points) on 16 vCPUs (AMD EPYC).", "HSEsol single point with band energies (24 atoms, 8 k-points, bands at 3 k-points): 71 s on 16 vCPUs (AMD EPYC).", "Together these used 2.6 vCPU-hours."]}}